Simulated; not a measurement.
{"formula": "GaAl3O6", "space_group": "R-3", "property": "point defect", "of": {"defect": "Al on Ga's site"}, "method": {"name": "r²SCAN supercell at one k-point, searched from several starting structures in PBEsol, corrected for its size, and set against HSE06's band edges", "program": "VASP 6.6.1, with our DFT code for the band edges and the permittivity, and pydefect 0.10.1 for the correction", "known_error": "This sort of defect wasn't checked systematically, but donors' levels deeper than 0.1 eV were 0.4 eV from measured ones on average, and anion vacancies' 0.6 eV; formation energies were 0.5 eV off for Schottky and Frenkel pairs, nearly all in halides, and a like calculation of neutral oxygen vacancies was 0.8 eV off."}, "notes": ["Charges from +2 to −2 were calculated, in a supercell of 80 atoms whose images lie 9.6 Å apart. There, at one mean-value k-point, away from Γ, VASP relaxed 15 defect structures with PBEsol, and then, with r²SCAN, the best at each charge that the defect held. A relaxation stops, often at its first step in the second functional, once it is predicted to gain under 4 meV more in the first or 8 meV in the second, and that gain is counted. One that runs out of steps may have up to 50 meV left. The size correction (after Kumagai and Oba) uses a static permittivity of 10.0 to 12.8 by axis.", "O₂ is taken as no richer than at 1000 K and 1 bar, and all else is at 0 K.", "An electron that might trap itself beside it wasn't sought. Only the nearest neighbours are listed, so longer bonds may be left out. HSE06 often makes so wide a gap too narrow, by a few tenths of an eV or, in the widest, by over 2 eV, so levels may lie further from one edge or both than is given, and one just inside the true gap may be missed. The edges' error also passes into the formation energies of charged states, and of those with a shallow or localised carrier.", "The remaining notes are on the crystal's structure and ground state.", "The gap in r²SCAN is typically 20 to 30% too narrow, by our tests."], "caution": "Some of these results are doubtful; see the notes after them.", "structure": {"cell": {"a": 4.816, "c": 26.233}, "sites": [["Ga", "6c", 0, 0, 0.0722], ["Al", "6c", 0, 0, 0.1751], ["Al", "6c", 0, 0, 0.3246], ["Al", "6c", 0, 0, 0.4272], ["O", "18f", 0.0011, 0.3114, 0.1259], ["O", "18f", 0.0115, 0.7051, 0.3746]], "relaxed_in": "r²SCAN", "starting_structure": "an ordered model of a disordered alloy, made by putting other elements into a structure from the Materials Project or the Crystallography Open Database and relaxing it with the learned potential PET-OMat"}, "values": {"host_band_gap_eV": 6.88, "stable_charges": [0], "transition_levels": [], "formation_energy_with_fermi_level_at_valence_band_top_eV": {"0": -0.18, "-2": 14.03}, "formation_energy_with_fermi_level_in_mid_gap_eV": -0.18, "growth_for_these_energies": {"favours_the_defect": "most", "chemical_potentials_from_elements_at_0_K_eV": {"Al": -3.23, "Ga": -0.18}, "in_equilibrium_with": ["the phases into which the crystal would decompose, in its place", "solid Al₂O₃ from the Materials Project"]}}, "ground_state": {"method": "r²SCAN", "program": "our DFT code", "energy_above_hull_meV_per_atom": 13, "magnetic_order": "none"}, "notes_on_the_results": {"notes": ["Its formation energy is below zero at every Fermi level, so either the crystal takes up this defect in bulk, or a competing phase that would limit it isn't listed.", "Aligned by the mean electrostatic potential, HSE06's valence-band top lies 0.87 eV below r²SCAN's, and its conduction-band bottom 0.18 eV above r²SCAN's, whose gap is 5.83 eV with the supercell's settings. Unless it is said below, a deep level stays put while those edges move, so its depth changes by that edge's shift.", "No negative state was found to be stable in the gap (though the crossing (0/−2) lies only 0.23 eV inside the conduction band).", "At a charge of 0, it has 6 O at 1.86 to 1.98 Å, where Ga had 6 O at 1.91 to 2.06 Å. At a charge of +1 the defect has the localised hole. 73% of its orbital is on one O, with 7% on another O nearby. The first O's 4 bonds to Al, of 1.86 to 1.98 Å, lengthen by between 0.05 and 0.25 Å.", "These energies put the crystal 13 meV per atom above its competing phases of other formulas, which is within the functional's error, so it is taken as level with them, which narrows the chemical potentials' range or fixes them.", "The following capture's numbers are only for information, and aren't settled, since the energy of one of its two charges isn't. At a charge of +1 the defect can capture an electron from the conduction-band bottom, which frees 6.04 eV. The atoms then move, by 1.7 amu^½ Å in mass-weighted distance, and give 1.49 eV to phonons, so the emission peaks at 4.55 eV. Of that relaxation, 0.45 eV is the correction for the cell's size, mostly for the ions' polarisation beyond it. The motion and its forces are only those within the cell. By the forces that set off that motion, the phonons' mean energy is 71 meV, and so the Huang–Rhys factor is 21. That makes the band 0.77 eV wide at half its height in the cold, and 0.82 eV at 300 K. The two states' parabolas cross 3.5 eV up, which is the classical barrier to capture without light. Any error in HSE06's gap passes into these energies.", "A hole traps itself beside it by 0.84 eV, and in the perfect crystal by 0.88 eV, so the defect hardly binds it, and the energy and levels at a charge of +1 aren't counted.", "These numbers aren't settled, and are only for information. With the Fermi level at the valence-band top, the formation energy came out at 1.12 eV at a charge of +2 and −1.03 eV at +1. A localised carrier's energy is from an orbital of the distorted cell without it, and moves with its band edge from r²SCAN to HSE06. Counted from the valence-band top, the runs put the level (+1/0) at 0.84 eV."]}, "run_times": {"this_property": ["Our DFT code, r²SCAN single point (20 atoms, 50 k-points): 4 s on 4 vCPUs (AMD EPYC 9R45).", "Our DFT code, HSE06 single point with band energies (20 atoms, 32 k-points, bands at 1 k-point): 32 s on 16 vCPUs (AMD EPYC).", "Our DFT code, r²SCAN single point with band energies (20 atoms, 108 k-points, bands at 4 k-points): 10 s on 4 vCPUs (AMD EPYC).", "Our DFT code, r²SCAN DFPT Γ-point phonons, permittivity and Born charges with their ground state (20 atoms, 50 k-points, 50-point k-mesh for the density and further k-points of its own for the field's response): 23 s on 16 vCPUs (AMD EPYC).", "pydefect, finite-size charge corrections, 21 runs: 2 to 3 s each on 4 vCPUs, summing to 46 s.", "Its runs, timed or not, include those on the perfect crystal, and any on an element, but not those behind its hull of competing phases."]}}